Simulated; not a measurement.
{"formula": "FeCoP", "space_group": "P-62m", "property": "magnetic ground state among collinear orders", "method": {"name": "r²SCAN", "program": "dft", "known_error": "On metals of V to Ni other than oxides and halides in our tests, it told rightly whether a magnet has a net moment or is an antiferromagnet in 82 of 96, made strong magnets' net moments 14% too large on average, and gave moments to 13 of 22 that have no magnetic order. Its competing phases and elements may have used any of our builds. Put on one zero, their energies agreed within 0.13 meV per atom in nine of ten, but about one magnetic run in fifty ended in another state."}, "notes": ["The moments are spins alone, and a site's is that within a sphere whose radius is about 0.4 of its atom's shortest bond.", "A label such as P1 counts that element's sites, in the structure's order.", "Moments that are too large can reverse the polarisation's sign, as they do in iron.", "r²SCAN puts the magnetic metals Cr, Fe and Co too low in energy beside many of their compounds, so one that has been made can seem unstable, most of all where that element is among its competing phases.", "In our tests r²SCAN made most magnetic metals' net moments too large, a few by over half. A weak moment can be several times too large, and even a large one may not be real."], "caution": "Some of these results are doubtful; see the notes after them.", "structure": {"cell": {"a": 5.68, "c": 3.444}, "sites": [["Fe", "3f", 0.2573, 0, 0], ["Co", "3g", 0.5976, 0, 0.5], ["P", "1b", 0, 0, 0.5], ["P", "2c", "1/3", "2/3", 0]], "relaxed_in": "r²SCAN", "starting_structure": "a calculated one from the Open Quantum Materials Database"}, "values": {"magnetic_order": "ferromagnetic", "kind_of_order_is_decided_in_this_method": true, "net_moment_μB_per_formula_unit": 2.08, "magnetisation_T": 0.76, "site_moments_μB": {"Fe": 1.06, "Co": 1.18, "P1": -0.05, "P2": -0.05}, "spin_polarisation_at_fermi_level_percent": -41, "list_of_orders": [{"order": "parallel spins", "energy_meV_per_magnetic_atom": 0}, {"order": "spins opposed in none of the Fe–Fe pairs at 2.53 Å, half of the Co–Fe pairs at 2.59 Å, half at 2.64 Å and none of the Co–Co pairs at 3.00 Å (1.4 μB on Fe)", "energy_meV_per_magnetic_atom": 56}, {"order": "spins opposed in none of the Fe–Fe pairs at 2.53 Å, none of the Co–Fe pairs at 2.59 Å, 2/3 at 2.64 Å and 2/3 of the Co–Co pairs at 3.00 Å (1.4 μB on Fe)", "energy_meV_per_magnetic_atom": 62}]}, "ground_state": {"method": "r²SCAN", "program": "dft", "energy_above_hull_meV_per_atom": 126}, "notes_on_the_results": {"notes": ["By their coarse meshes of k-points, the list's energies can be several meV off.", "The polarisation is averaged over about 0.1 eV, and is negative since it favours the minority spin.", "The crystal lies 126 meV per atom above another structure of this formula, one from the Materials Project in space group Pnma.", "This is the lowest state found from 16 collinear starts. The list's distances and energies, per Fe or Co atom, are from rougher runs with fewer k-points, on the structure relaxed from parallel spins. With the two compared states relaxed and with the full k-points, the best other state lies 52 meV per Fe or Co atom higher. The list leaves out further states, from +67 up."]}}